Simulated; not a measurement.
{"formula": "C12H8MnN2O4", "space_group": "C2/c", "property": "refractive index and optical absorption", "method": {"name": "r²SCAN+rVV10 by independent particles, moved to HSE06's gap, without excitons, local fields, phonons or spin–orbit coupling", "program": "dft", "known_error": "We have no test on magnets, and in our tests on 54 other crystals with direct gaps over 1.2 eV, it missed the refractive index measured below the gap by 3% on average."}, "notes": ["The onsets share the error of HSE06's gap. In our tests on eight chalcogenides of divalent manganese, HSE06 missed the measured gap by 0.3 eV on average, and was about 1 eV too narrow in the one oxide.", "Coordinates of k are in the reciprocal axes of the conventional cell.", "The remaining notes are on the crystal's structure and ground state.", "Without a U, the gap in r²SCAN+rVV10 of a compound with moments on an open d shell can be several times too narrow.", "r²SCAN+rVV10 can choose the wrong magnetic order, or give one to a crystal that really has none."], "caution": "Some of these results are doubtful; see the notes after them.", "values": {"refractive_index_at_long_wavelengths": 1.78, "electronic_permittivity": 3.16, "refractive_index_at_589_nm": 1.82, "refractive_index_at_589_nm_by_polarisation": {"along b": 1.63, "at 10° from c": 1.86, "nearly perpendicular to the bc plane": 1.95}, "birefringence_at_long_wavelengths": 0.285, "birefringence_at_589_nm": 0.314, "abbe_number": 26, "onset_of_direct_absorption_at_1_per_μm_eV": 3.43, "onset_above_band_gap_eV": 0.21, "onset_of_direct_absorption_at_10_per_μm_eV": 5.51, "direct_absorption_at_589_nm_per_μm": 0, "efficiency_of_an_ideal_solar_cell_0.5_μm_thick_by_direct_absorption_percent": 1.6}, "structure": {"cell": {"a": 15.105, "b": 8.691, "c": 8.784, "beta": 115.67}, "sites": [["N", "8f", 0.0934, 0.2261, 0.1619], ["H", "8f", 0.0167, 0.1784, 0.5729], ["H", "8f", 0.0914, 0.0392, 0.8253], ["H", "8f", 0.2123, 0.2617, 0.3883], ["H", "8f", 0.2286, 0.4857, 0.9783], ["Mn", "4e", 0, 0.3836, 0.25], ["C", "8f", 0.0607, 0.1643, 0.0073], ["C", "8f", 0.1217, 0.0875, 0.9514], ["C", "8f", 0.1391, 0.3864, 0.6531], ["C", "8f", 0.1891, 0.2103, 0.2653], ["C", "8f", 0.2205, 0.0725, 0.0592], ["C", "8f", 0.2447, 0.3669, 0.7784], ["O", "8f", 0.0803, 0.4358, 0.7074], ["O", "8f", 0.1173, 0.3488, 0.5019]], "relaxed_in": "r²SCAN+rVV10", "starting_structure": "a measured one from the Crystallography Open Database"}, "ground_state": {"method": "r²SCAN+rVV10", "program": "dft", "energy_above_hull_meV_per_atom": 212, "magnetic_order": "antiferromagnetic"}, "notes_on_the_results": {"notes": ["Every transition is moved up by 1.63 eV, which makes the least direct gap 3.24 eV, as in HSE06. That is also its band gap, to within 0.02 eV.", "The transition across r²SCAN+rVV10's least direct gap, at the zone-boundary point k = (1, 0, 0), is forbidden or nearly so: its Kane energy 2|p|²/m is under 0.01 eV. The first transition at that point whose mean Kane energy is 1 eV or more lies 3.04 eV higher.", "Some polarisation reaches 1 per μm at 3.32 eV, and at 3.71 eV all of them do, a spread of 0.39 eV. The first polarisation lies at 8° from a and the last perpendicular to the ab plane, 81° apart.", "Up to 10 eV, the mean ε₂, smoothed, has peaks of 0.43 at 4.0 eV, 5.0 at 6.9 eV and 1.5 at 9.4 eV.", "The shift exceeds the gap that it corrects, so the strength of the absorption near the edge is uncertain. Where that absorption is strong, the index is uncertain too, even at long wavelengths. In a magnet one shift for all transitions is crude, and those within an ion's own shell, which colour many such crystals, are missing.", "The remaining notes are on the crystal's structure and ground state.", "Its volume ends 7% smaller and its cell's b ends 7% shorter than in the measured structure from which it began."]}, "run_times": {"this_property": ["HSE06 single point with band energies (54 atoms, 16 k-points, bands at 4 k-points, spin-polarised): 3.0 min on 16 vCPUs (AMD EPYC).", "r²SCAN+rVV10 single point with independent-particle optics, 2 runs (54 atoms, 96 k-points, spin-polarised): 2.6 min (1 k-point for the optics, 80 empty bands) and 35 min (138 empty bands) on 16 vCPUs (AMD EPYC).", "Together these used 11 vCPU-hours."]}}